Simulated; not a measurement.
{"formula": "AgBi2SbS5", "space_group": "Cmc2_1", "property": "spin–orbit splittings at the band edges", "method": {"name": "r²SCAN with spin–orbit coupling", "program": "dft", "known_error": "In our tests on 11 semiconductors with no atom heavier than tellurium, r²SCAN's split-off energies were typically 5% under the measured ones (in Carrier and Wei, arXiv:cond-mat/0403409), while its gaps are usually too narrow, and its spin splittings have had only one test against measurement (Sakano et al., arXiv:1205.3005)."}, "notes": ["The bands, and so the gap, were made self-consistent with spin–orbit coupling, with no atom moved.", "Coordinates of k are in the reciprocal axes of the conventional cell.", "The remaining notes are on the crystal's structure and ground state.", "The ground state's two gaps alone don't show whether spin–orbit coupling has inverted the bands.", "r²SCAN+rVV10 puts Cu's and Ag's filled d levels too high, so such a compound's gap is typically 0.6 to 1.1 eV too narrow, and can close.", "With spin–orbit coupling a gap in r²SCAN+rVV10 is usually too narrow, unless the bands are inverted, so it needn't be nearer the real one than the gap without."], "caution": "Some of these results are doubtful; see the notes after them.", "values": {"r²SCAN_gap_without_the_coupling_eV": 0.73, "r²SCAN_gap_with_the_coupling_eV": 0.48, "valence_top_at": "near k = (0.06, 0.98, 0)", "conduction_bottom_at": "near k = (0, 0.17, 0)", "valence_spin_splitting_meV": 7, "conduction_spin_splitting_meV": 110, "conduction_spin_splitting_coefficient_α_eV_Å": 0.91}, "structure": {"cell": {"a": 3.932, "b": 16.979, "c": 13.189}, "sites": [["Ag", "4a", 0, 0.0642, 0], ["Bi", "4a", 0, 0.3752, 0.1962], ["Bi", "4a", 0, 0.4153, 0.7916], ["Sb", "4a", 0, 0.2661, 0.4439], ["S", "4a", 0, 0.0107, 0.1734], ["S", "4a", 0, 0.1205, 0.4424], ["S", "4a", 0, 0.2171, 0.7664], ["S", "4a", 0, 0.2208, 0.0675], ["S", "4a", 0, 0.4478, 0.3785]], "relaxed_in": "r²SCAN+rVV10", "starting_structure": "a calculated one from the Alexandria database"}, "ground_state": {"method": "r²SCAN+rVV10", "program": "dft", "energy_above_hull_meV_per_atom": 51, "magnetic_order": "none"}, "notes_on_the_results": {"notes": ["In so narrow a gap the coupling may have inverted the bands, which this calculation doesn't check.", "Without the coupling, neither edge is a threefold level that lies clear of the other bands, so no split-off energy is given.", "Spins at the valence edge: the band's two branches lie 7.5 meV apart. The edge lies 0.100 Å⁻¹ from the zone-boundary point k = (0, 1, 0), where time reversal makes them meet, and 77 meV higher than the band there. That is more than the splitting, so the edge has been moved by something else, and no linear coefficient describes it. Close to that point the band's branches part by 2αk, with α of 0.28 eV Å along [1 0 0], 0.08 along [0 1 0], and next to nothing at right angles to both, which doesn't count as the edge's.", "Spins at the conduction edge: the band's two branches lie 110 meV apart. The edge lies 0.062 Å⁻¹ from Γ, where time reversal makes them meet, and 31 meV lower than the band there. Near Γ they part by 2αk, with a linear coefficient α of 0.91 eV Å along [0 1 0], 0.13 along [1 0 0], and next to nothing at right angles to both. The spins keep mostly to one axis, along [1 0 0]. Their component along it makes up 99% of their squared length, with each direction of k weighted by its splitting squared. Rashba's pattern makes up 58% of the spins' squared length, with the same weights."]}, "run_times": {"this_property": ["r²SCAN single point (18 atoms, 24 k-points): 18 s on 4 vCPUs (AMD EPYC).", "r²SCAN single point (18 atoms, 120 k-points): 11 s on 16 vCPUs (AMD EPYC).", "r²SCAN single point with band energies, 2 runs (18 atoms, 81 k-points): 11 s (bands at 11 k-points) and 26 s (bands at 85 k-points) on 16 vCPUs (AMD EPYC).", "r²SCAN single point with band energies (18 atoms, 81 k-points, bands at 7 k-points): 49 s on 4 vCPUs (AMD EPYC).", "r²SCAN+SOC single point with band energies (18 atoms, 48 k-points, with a search for the band edges over many further k-points): 1.8 min on 16 vCPUs (AMD EPYC).", "Together these used 46 vCPU-minutes."]}}